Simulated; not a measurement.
{"formula": "TlBaVO4", "space_group": "Pnma", "property": "dielectric response", "method": {"name": "r²SCAN perturbation theory, at 0 K", "program": "dft"}, "notes": ["The indices and the reflectance, at normal incidence, hold well below the gap and above the vibrations, and the polarisability is by Clausius and Mossotti's relation. A single permittivity is a mean over directions, and the single index and the reflectance follow from the mean electronic permittivity. The principal indices are listed lowest first, and the birefringence is their spread.", "Tensors have x along a and y in the plane of a and b, and a Born tensor is that of the atom at its site's listed position, with a row for each direction of the field. An element's sites are numbered in the structure's order.", "The listed frequencies are harmonic, at Γ and transverse, with each degenerate set given once, and a negative one is imaginary. Stability away from Γ wasn't calculated.", "The values leave out spin–orbit coupling.", "The remaining notes are on the crystal's structure and ground state.", "In our tests on thirteen oxides of pentavalent V, the gap in r²SCAN was from 13% narrower than the measured one to 30% wider, and more often wider.", "With spin–orbit coupling a gap in r²SCAN is usually too narrow, so it needn't be nearer the real one than the gap without."], "structure": {"cell": {"a": 7.926, "b": 5.897, "c": 10.452}, "sites": [["Tl", "4c", 0.171, 0.25, 0.0723], ["Ba", "4c", 0.496, 0.25, 0.7961], ["V", "4c", 0.2201, 0.25, 0.4201], ["O", "4c", 0.0049, 0.25, 0.4269], ["O", "4c", 0.2928, 0.25, 0.5751], ["O", "8d", 0.2143, 0.5073, 0.8448]], "relaxed_in": "r²SCAN", "starting_structure": "a measured one from the Crystallography Open Database"}, "values": {"static_permittivity": null, "electronic_permittivity": 4.08, "ionic_permittivity": null, "refractive_index": 2.02, "principal_refractive_indices": [1.98, 2.033, 2.043], "birefringence": 0.064, "reflectance_below_the_gap": 0.114, "electronic_polarisability_Å3_per_formula_unit": 14.8, "static_permittivity_tensor": null, "electronic_permittivity_tensor": [[4.13, 0, 0], [0, 4.17, 0], [0, 0, 3.92]], "born_charges_e": [{"site": "Tl", "mean": 1.94, "tensor": [[2.07, 0, -0.04], [0, 2.11, 0], [0.02, 0, 1.63]]}, {"site": "Ba", "mean": 3.0, "tensor": [[2.92, 0, 0.02], [0, 2.9, 0], [-0.13, 0, 3.17]]}, {"site": "V", "mean": 3.34, "tensor": [[3.56, 0, -0.12], [0, 3.49, 0], [0, 0, 2.96]]}, {"site": "O1", "mean": -1.95, "tensor": [[-3.81, 0, 0.24], [0, -0.94, 0], [0.07, 0, -1.1]]}, {"site": "O2", "mean": -2.03, "tensor": [[-1.62, 0, -0.72], [0, -1.53, 0], [-0.41, 0, -2.95]]}, {"site": "O3", "mean": -2.14, "tensor": [[-1.56, -0.57, -0.38], [-0.55, -3.02, -0.85], [-0.12, -0.69, -1.85]]}], "infrared_active_frequencies_cm-1": [36, 44, 50, 65, 70, 76, 95, 110, 112, 135, 143, 146, 147, 152, 167, 188, 311, 323, 330, 351, 355, 373, 378, 386, 784, 789, 790, 806, 838, 846, 861], "permittivity_that_each_adds": null, "other_optical_frequencies_cm-1": [-21, 34, 37, 38, 41, 48, 48, 50, 52, 56, 64, 73, 89, 97, 113, 113, 119, 120, 123, 129, 130, 144, 145, 147, 157, 161, 161, 168, 180, 307, 307, 313, 314, 330, 352, 352, 364, 372, 373, 383, 385, 782, 786, 793, 794, 794, 802, 819, 848, 851], "highest_polar_longitudinal_frequency_cm-1": 879}, "ground_state": {"method": "r²SCAN", "program": "dft", "energy_above_hull_meV_per_atom": 0, "magnetic_order": "none"}, "notes_on_the_results": {"notes": ["The static permittivity is too unsure to count as a result. A vibration at Γ is imaginary, at 21i cm⁻¹, so in r²SCAN the crystal would distort, unless zero-point motion or heat holds it. The ions' response holds only at a minimum. Moving the atoms along the vibration at 21i cm⁻¹ would lower the space group to P2_12_12_1. As calculated, the static permittivity would be 13.0 along a, 24.9 along b and 18.6 along c, with a mean of 18.8.", "The lowest optical vibration's kinetic energy is 35% Tl, 33% Ba and 29% O, and the highest one's 78% O and 22% V.", "By site, the lowest vibration's kinetic energy is 35% Tl, 33% Ba and 22% O1.", "The structure's symmetry forbids piezoelectricity."], "on_the_method": {"known_error": "In our tests against measurements, in r²SCAN, electronic permittivities under 5, in transition metals' compounds, were typically 10% off (4 crystals)."}}, "run_times": {"this_property": ["r²SCAN DFPT Γ-point phonons, permittivity and Born charges with their ground state (28 atoms, 24 k-points, further k-points of its own for the field's response): 99 s on 16 vCPUs (Intel Xeon)."]}}